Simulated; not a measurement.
{"property": "core-level binding energies and their shifts (XPS)", "surface": "hydroxylated α-Al₂O₃(0001), with 15.3 bridging OH per nm²", "species": "NH (imidogen), after a reaction on the surface. It has become NH2 (with H from the slab, bonded to the surface's O). Within the slab 1 O–H bond opened.", "structure_from": "r²SCAN+rVV10 in our DFT code relaxed it, after a search with a learned potential. That search was for the whole adsorbate and met this product on the way, so other products may lie lower, and the barrier to it wasn't calculated. In that functional it lies at -2.05 eV from the clean slab and the free adsorbate.", "series": ["Core levels of the products of the adsorption of NHx on hydroxylated α-Al₂O₃(0001), with 15.3 bridging OH per nm², changing the number of H", "Core levels of the products of the adsorption of NH on hydroxylated crystalline oxides, changing the oxide", "Core levels of the products of the adsorption of NH on the metals, nitrides and oxides that meet in selective deposition, changing the surface", "Core levels of the products of the adsorption of NH on α-Al₂O₃(0001), changing how the surface is ended"], "slab": "The slab was cut from the bulk crystal, with 4 Al–O₃–Al layers, of which the lowest is held. Each outer Al was replaced by three H. Its back is bare and relaxed. Here its cell has 49 Al, 84 O, 22 H and N in all, on 1.37 nm², which makes 0.73 of the added species per nm².", "definition": "A binding energy is the energy that takes one electron out of that atom's core shell, with the other electrons relaxed and the nuclei held, as in the main line of an X-ray photoelectron spectrum (XPS). It counts from the clean face's vacuum level, with the substrate's own lines held where they are on the clean face, as spectra are aligned in practice. A measured spectrum counts from the sample's Fermi level, and so lies several eV lower, so it's the distances between the lines here, the substrate's included, that compare with one. A shift is this line less the other, so that a positive one is a higher binding energy. Its initial-state part is the change in the depth of the shell's Kohn–Sham level without a hole, and its final-state part is the rest, which is negative where the hole is better screened. Satellites, multiplets and vibrations are left out.", "method": "Plane-wave PAW DFT in VASP 6.6.1, in r²SCAN, HSE06 and PBEsol, all on that one structure, with a cutoff of 450 eV, real-space projectors, Gaussian smearing of 0.05 eV, the Γ point, and the Coulomb kernel cut off across the vacuum. The PAW files are Al_GW, O, H and N_GW. Each energy is the difference of two self-consistent total energies, with and without the hole (ΔSCF). The hole is spherical and has no spin, and the rest of the core is frozen. The runs have no spin. The electron leaves the slab. Our own classical correction turns the thin slab, with a hole in every cell, into a thick solid with one hole. It treats the hole as a charge in a layered dielectric (after Komsa and Pasquarello, Phys. Rev. Lett. 110, 095505, 2013), whose permittivity is the slab's own answer to a field in r²SCAN. With a hole the bands' fillings are held, with few or no empty bands, so VASP's warnings of too few bands and of their order are expected. The energy is minimised until a step gains under 3 meV, or for at most 16 steps (twice, if those still gain over 30), in PBEsol from the ground state's orbitals, and then in each other functional from the last one's. That aims at the state which grows out of the ground state, though where the hole pulls an empty level down, electrons can drift into it. Charges are Bader's, from critic2, and count the hole's own. They're only a rough guide to a shift, since a hole makes its atom's basin swell, and the border between two atoms of one element moves easily. So a species' gain of Bader electrons overstates what the hole draws from the slab, most of all where its atom is bonded to the surface. A bond here is a distance within about 0.4 Å of the sum of two covalent radii.", "scale": "The calculation gives only differences, so each functional is made to match one measured line of each element, which no shift depends on: N 1s at 405.52 eV in NH3 gas (as given by Jana and Herbert, 2023); O 1s at 539.9 eV in H2O gas (as given by Ozaki et al., 2016); Al 2p3/2 at 72.7 eV from the Fermi level in aluminium (as given by Preobrajenski et al., 2021), with HSE06 made to match r²SCAN on AlCl3 gas instead. ", "known_errors": "Our lab check was on OH, water and small molecules on oxides, half of them on TiO₂. r²SCAN missed 14 measured shifts between two lines of one element in one sample by 0.30 eV on average, or 11% of their mean size (HSE06 by 0.31 eV and PBEsol by 0.29 eV), and by 1.1 at most, and had the right sign in 14 of the 14 of 0.2 eV or more. It missed 4 distances between lines of unlike elements by 0.34 eV on average, or 0.16% (HSE06 by 0.26 eV and PBEsol by 0.53 eV), and by 0.5 at most. That met our own marks. The scale of Al is set in a metallic crystal, and carries over to other materials less well. On such scales r²SCAN's binding energies of gases were off from measurements by -0.1 to +0.1 eV for Sn, -1.2 to -0.3 eV for Ti, -1.1 to -0.3 eV for Cr, +0.3 to +0.4 eV for Fe and +0.2 to +0.9 eV for Co (at most 0.3%), and no other element was tested. A distance between such a line and another element's has that error too, and shifts between like compounds should be surer. On the molecules by which we chose the PAW files, r²SCAN's shifts differed on average from those of all-electron PySCF, whose whole core relaxes, by 0.04 eV for N (1%; 8 molecules; 0.02 eV in the final-state part alone), 0.03 eV for O (2%; 8 molecules; 0.05 eV in the final-state part alone) and 0.15 eV for Al (6%; 6 molecules; 0.09 eV in the final-state part alone). In tests on a few insulators and semiconductors, a line moved by 0.03 eV on average and 0.16 at most with the holes twice as far apart, at the same coverage (21 holes, in PBEsol); by 0.03 eV on average and 0.10 at most with a thicker slab (9 holes, in PBEsol); by 0.01 eV on average and 0.08 at most with a finer k-mesh (15 holes, in PBEsol); by 0.03 eV on average and 0.13 at most with a cutoff of 600 eV and exact projectors (9 holes, in r²SCAN). Between our thin slabs of one compound, the distance of the substrate's own lines from each other varies by up to about 0.4 eV (0.7 in SrTiO₃). No shift of a surface species from a free molecule was checked against measurements, and such a one also has the error of the face's vacuum level. The lines are for this coverage, and include the field of the species in the other cells. In three PBEsol tests outside metals, a quarter of the coverage moved a line by 0.14 to 0.37 eV, or 14 to 27% of the species' change to the vacuum level. A line also depends on its structure: bonds 0.02 Å shorter moved one molecule's Hf 4f by 0.22 eV.", "substrate": {"about": "Its own lines are of a hole on one atom near the clean slab's middle, which is only 4 Å under its outermost atoms, moved by their initial-state shifts to the mean of that element's atoms there.", "binding_energy_eV": {"Al 2p3/2": {"r²SCAN": 77.52, "HSE06": 77.42, "PBEsol": 77.28}, "O 1s": {"r²SCAN": 534.24, "HSE06": 534.16, "PBEsol": 534.34}}, "standard_deviation_of_those_atoms'_levels_in_r²SCAN_eV": {"Al": 0.13, "O": 0.04}, "electronic_permittivity_in_the_slab's_middle_in_r²SCAN": 3.2, "change_of_the_vacuum_level_from_the_clean_face's_in_r²SCAN_eV": 0.1}, "lines": [{"line": "N 1s", "atom": "N1", "which_is": "N in NH2, bonded to 2 H, and to O of the surface", "atoms_like_it_with_itself": 1, "bond_lengths_ang": {"H": [1.02, 1.02], "surface O": [1.43]}, "hydrogen_bonds": ["accepted from O, 2.00 Å from the H"], "height_over_the_clean_face's_outermost_heavy_atom_ang": 1.3, "binding_energy_eV": {"r²SCAN": 404.53, "HSE06": 404.58, "PBEsol": 404.49}, "shifts": [{"from": "free NH3's N bonded to 3 H", "eV": {"r²SCAN": -0.99, "HSE06": -0.94, "PBEsol": -1.03}, "initial-state_part_in_r²SCAN_eV": 1.04, "final-state_part_in_r²SCAN_eV": -2.03}], "in_r²SCAN": {"bader_charge_without_and_with_the_hole_e": [-0.64, -0.77], "species'_gain_of_bader_electrons_with_the_hole": 0.55, "correction_for_the_hole's_images_already_included_eV": 2.27}}, {"line": "O 1s", "atom": "O2", "which_is": "surface O bonded to 2 Al, and to N of the species", "atoms_like_it_with_itself": 1, "bond_lengths_ang": {"Al": [1.83, 1.94], "species N": [1.43]}, "hydrogen_bonds": ["accepted from O, 2.12 Å from the H"], "height_over_the_clean_face's_outermost_heavy_atom_ang": -0.1, "binding_energy_eV": {"r²SCAN": 536.14, "HSE06": 536.09, "PBEsol": 536.26}, "shifts": [{"from": "the substrate's own line", "eV": {"r²SCAN": 1.9, "HSE06": 1.93, "PBEsol": 1.92}, "initial-state_part_in_r²SCAN_eV": 1.33, "final-state_part_in_r²SCAN_eV": 0.57}], "in_r²SCAN": {"bader_charge_without_and_with_the_hole_e": [-1.03, -0.59], "correction_for_the_hole's_images_already_included_eV": 2.2}}], "agreement_of_the_functionals": {"shifts_whose_sign_they_agree_on": 2, "shifts_whose_sign_they_disagree_on": 0, "their_mean_span": "0.06 eV, or 4% of the shifts' mean size"}, "clean_face's_top_atoms'_binding_energies_in_r²SCAN_eV": ["O bonded to H and 2 Al, 0.0 Å deep: 535.89", "O bonded to 4 Al, 2.2 Å deep: 534.48"], "structure": {"about": "In Å, with z along the outward normal. The atoms with lines are numbered, and the rest of the species and the slab's nearest atoms follow.", "cell_ang": [[12.576, 0.0, 0.0], [-6.288, 10.891, 0.0], [0.0, 0.0, 19.0]], "atoms": ["N1 0.00 0.00 0.00", "O2 -0.07 0.23 -1.41", "H -0.07 0.93 0.40", "H 0.95 -0.34 0.17", "Al 1.10 1.35 -2.27", "Al 0.20 -1.29 -2.58", "H -0.85 -1.73 -0.53", "H -2.18 0.38 -1.33", "O 1.60 -1.80 -1.37", "H 2.36 -1.19 -1.38", "H 2.79 1.15 -0.51", "O 1.37 -0.11 -3.51", "O -0.97 -2.19 -1.37", "O 2.63 0.87 -1.41", "O -0.29 1.81 -3.51", "O 0.68 2.85 -1.33", "O -1.38 -0.83 -3.52", "H -1.79 2.83 -0.51", "O -1.88 2.44 -1.38", "O -2.92 -0.24 -1.36", "Al -2.50 -1.77 -2.25", "Al -1.59 0.80 -4.37", "H 1.43 3.47 -1.30", "Al -0.69 3.39 -2.59"]}, "run_times": ["the ground state of a slab in VASP, in PBEsol and then r²SCAN and then HSE06, with its answer to a field (156 atoms): 1,591 s on 16 vCPUs (AMD EPYC).", "a core hole of a slab in VASP, in PBEsol and then r²SCAN and then HSE06, 2 runs (156 atoms): 598 to 1,464 s each on 16 vCPUs (Intel Xeon)."]}